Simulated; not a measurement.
{"formula": "CdP2", "space_group": "Pna2_1", "property": "point defect", "of": {"defect": "Cd vacancy"}, "method": {"name": "r²SCAN supercell at one k-point, searched from several starting structures in PBEsol, corrected for its size, and set against HSE06's band edges", "program": "VASP 6.6.1, with our DFT code for the band edges and the permittivity, and pydefect 0.10.1 for the correction", "known_error": "This sort of defect wasn't checked systematically, but donors' levels deeper than 0.1 eV were 0.4 eV from measured ones on average, and anion vacancies' 0.6 eV; formation energies were 0.5 eV off for Schottky and Frenkel pairs, nearly all in halides, and a like calculation of neutral oxygen vacancies was 0.8 eV off."}, "notes": ["Charges from +4 to −2 were calculated, in a supercell of 48 atoms whose images lie 10.9 Å apart. There, at one mean-value k-point, away from Γ, VASP relaxed 23 defect structures with PBEsol, and then, with r²SCAN, the best at each charge that the defect held. A relaxation stops, often at its first step in the second functional, once it is predicted to gain under 4 meV more in the first or 8 meV in the second, and that gain is counted. One that runs out of steps may have up to 50 meV left. The size correction (after Kumagai and Oba) uses a static permittivity of 10.4 to 11.0 by axis.", "Two or more of the vacancy's holes can bond the anions around it in many ways, and the search began from few of those. In our tests on cations' vacancies a wider one lowered some states by over 1 eV, and changed the stable charges of 25 of 38, mostly by adding a positive one low in the gap. So at the charges that hold that many holes the energy may be too high, and a stable charge or a level may be missing or wrong.", "The remaining notes are on the crystal's structure and ground state.", "The gap in r²SCAN is typically 20 to 30% too narrow, by our tests."], "caution": "Some of these results are doubtful; see the notes after them.", "values": {"host_band_gap_eV": 2.11, "stable_charges": [0, -1, -2], "further_charges_may_be_stable": true, "transition_levels": [{"charges": "0/-1", "above_valence_band_eV": 0.21, "below_conduction_band_eV": 1.91, "kind": "probably a shallow acceptor"}, {"charges": "-1/-2", "above_valence_band_eV": 0.57, "below_conduction_band_eV": 1.54}], "formation_energy_with_fermi_level_at_valence_band_top_eV": {"+2": 3.38, "0": 3.01, "-1": 3.22, "-2": 3.79}, "formation_energy_with_fermi_level_in_mid_gap_eV": 1.67, "growth_for_these_energies": {"favours_the_defect": "most", "chemical_potentials_from_elements_at_0_K_eV": {"Cd": -0.51}, "in_equilibrium_with": ["solid CdP₄ from the Materials Project"]}, "opposite_growth": {"chemical_potentials_from_elements_at_0_K_eV": {"Cd": -0.07}, "in_equilibrium_with": ["solid Cd₃P₂ from the Materials Project"], "adds_to_formation_energy_eV": 0.43}, "unpaired_electrons": {"0": 0, "-1": 1, "-2": 0}}, "structure": {"cell": {"a": 9.931, "b": 5.434, "c": 5.202}, "sites": [["Cd", "4a", 0.1522, 0.1009, 0], ["P", "4a", 0.0065, 0.726, 0.1489], ["P", "4a", 0.12, 0.4409, 0.3456]], "relaxed_in": "r²SCAN", "starting_structure": "a measured one from the Crystallography Open Database"}, "ground_state": {"method": "r²SCAN", "program": "our DFT code", "energy_above_hull_meV_per_atom": 0, "magnetic_order": "none"}, "notes_on_the_results": {"notes": ["Aligned by the mean electrostatic potential, HSE06's valence-band top lies 0.28 eV below r²SCAN's, and its conduction-band bottom 0.20 eV above r²SCAN's, whose gap is 1.64 eV with the supercell's settings. Unless it is said below, a deep level stays put while those edges move, so its depth changes by that edge's shift.", "No positive state was found to be stable in the gap (though the crossing (+2/0) lies only 0.18 eV inside the valence band). At a charge of 0 and −1 the hole has a wide orbital made of the band's own states, so that hole's energy is counted from the valence-band top, and moves with it from r²SCAN to HSE06.", "At a charge of 0, its 4 nearest P (at first 2.55 to 2.62 Å away) move by up to 0.1 Å outwards and 0.2 Å inwards. At a charge of −1, with one unpaired electron and 38% of the atoms' spin on two P, its 4 nearest P (at first 2.55 to 2.62 Å away) move about 0.1 Å inwards. At a charge of −2, its 4 nearest P (at first 2.55 to 2.62 Å away) move about 0.15 Å inwards.", "At a charge of +2 it or the atoms near it can rearrange, but the best such structure that was found misses being stable by 0.37 eV where it comes nearest: its 4 nearest P (at first 2.55 to 2.62 Å away) move by up to 0.5 Å outwards and 0.2 Å inwards.", "The following capture's numbers are only for information, and aren't settled, since a carrier has a wide orbital, which so small a cell confines. At a charge of −1 the defect can capture an electron from the conduction-band bottom, which frees 1.54 eV. The atoms then move, by 1.9 amu^½ Å in mass-weighted distance, and give 0.11 eV to phonons, so the emission peaks at 1.44 eV. Of that relaxation, 0.05 eV is the correction for the cell's size, mostly for the ions' polarisation beyond it. The motion and its forces are only those within the cell. They relax too little within the cell for the phonons' energy to be told from noise, but by a classical estimate the band is 0.18 eV wide at half its height at 300 K. As it came, that energy is 28 meV, for a Huang–Rhys factor of 3.8, which is only for information. The two states' parabolas cross 4.8 eV up, which is the classical barrier to capture without light. Any error in HSE06's gap passes into these energies.", "These further numbers aren't settled. A state at a charge of +1 isn't counted, since a carrier is too loosely held for this method to be trusted on its energy. If it is counted, then by r²SCAN's own states, at +4, +3, +2, +1, 0, −1 and −2, (+1/0) lies 0.01 eV above the valence-band top. A carrier in a wide orbital is counted from its band edge there, and moves with it from r²SCAN to HSE06. The energy of so spread a hole depends on the cell. At its one k-point, the perfect crystal's highest filled level lies 0.21 eV below the valence-band top.", "These numbers aren't settled, and are only for information. With the Fermi level at the valence-band top, the formation energy came out at 4.93 eV at a charge of +4.", "With the Fermi level at the valence-band top, the formation energy is 3.72 eV at a charge of +3. By these runs that charge is never stable, and in a larger cell the defect may not keep it.", "With the Fermi level less than 0.22 eV below the conduction-band bottom its energy is below zero, so it would form until it had pushed the Fermi level back.", "The level (0/−1) is probably shallow, since nearly all of its depth is the correction for the cell's size.", "Another form of this crystal is 1 meV per atom lower, so this one may be unstable to a distortion that this supercell can't hold."]}, "run_times": {"this_property": ["Our DFT code, r²SCAN single point (12 atoms, 36 k-points): 11 s on 4 vCPUs (AMD EPYC).", "Our DFT code, HSE06 single point with band energies (12 atoms, 54 k-points, bands at 8 k-points): 2.1 min on 16 vCPUs (AMD EPYC).", "Our DFT code, r²SCAN single point with band energies (12 atoms, 64 k-points, bands at 4 k-points): 14 s on 4 vCPUs (AMD EPYC).", "Our DFT code, r²SCAN DFPT Γ-point phonons, permittivity and Born charges with their ground state (12 atoms, 75 k-points, 75-point k-mesh for the density and further k-points of its own for the field's response): 48 s on 16 vCPUs (AMD EPYC).", "pydefect, finite-size charge corrections, 28 runs: 2 s each on 4 vCPUs, summing to 56 s.", "Its runs, timed or not, include those on the perfect crystal, and any on an element, but not those behind its hull of competing phases."]}}